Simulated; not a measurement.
{"formula": "GaN", "space_group": "P6_3mc", "property": "point defect", "of": {"defect": "Li on Ga's site"}, "method": {"name": "DD-RSH-CAM supercell at one k-point, with the atoms relaxed from where r²SCAN left them after a search in PBEsol, and corrected for its size, with r²SCAN's changes of energy in a larger supercell of 140 atoms", "program": "VASP 6.6.1, with our DFT code for the band gap and the permittivities, and pydefect 0.10.1 for the correction", "known_error": "This sort of defect wasn't checked systematically, but donors' levels deeper than 0.1 eV were 0.4 eV from measured ones on average, and anion vacancies' 0.2 eV; those tests had no larger supercell and no relaxation in the hybrid. This method failed a later check on impurities of many sorts, though it would have passed without the cases in Ge. It missed 6 of 24 measured levels, and we allowed at most a fifth. With each missed one put at a band edge, it was off by 19% of the gap on average, and a guess of mid-gap by 28%. That leaves out 82 more, which it hadn't settled or hadn't been run for. Of the 17 in hosts other than Ge it missed 3, and was off by 14%, against that guess's 25%."}, "notes": ["Charges from 0 to −2 were calculated, in a supercell of 72 atoms whose images lie 9.5 Å apart. There, at one mean-value k-point, away from Γ, VASP relaxed eleven defect structures with PBEsol, and then, with r²SCAN, the best at each charge that the defect held. A relaxation stops, often at its first step in the second functional, once it is predicted to gain under 4 meV more in the first or 8 meV in the second, and that gain is counted. One that runs out of steps may have up to 50 meV left. The size correction (after Kumagai and Oba) uses a static permittivity of 9.6 to 10.6 by axis.", "Each charge's spin was chosen at a k-point that splits degenerate levels, and in PBEsol unless another came close there, so a higher one may be the true one. Only the nearest neighbours are listed, so longer bonds may be left out.", "The remaining notes are on the crystal's structure and ground state.", "The gap in r²SCAN is typically 20 to 30% too narrow, by our tests."], "caution": "Some of these results are doubtful; see the notes after them.", "structure": {"cell": {"a": 3.183, "c": 5.183}, "sites": [["Ga", "2b", "1/3", "2/3", 0], ["N", "2b", "1/3", "2/3", 0.3768]], "relaxed_in": "r²SCAN", "starting_structure": "a calculated one from the Materials Project"}, "values": {"host_band_gap_eV": 3.63, "stable_charges": null, "transition_levels": [{"charges": "0/-1", "above_valence_band_eV": null, "below_conduction_band_eV": null}, {"charges": "-1/-2", "above_valence_band_eV": 1.69, "below_conduction_band_eV": 1.94}], "capture_of_a_carrier": {"charge_before": -1, "captures": "electron", "zero_phonon_line_eV": 1.94, "relaxation_energy_eV": 0.76, "mean_phonon_energy_meV": 56, "huang_rhys_factor": 13.6, "classical_barrier_to_nonradiative_capture_eV": 0.45, "emission_peak_if_radiative_eV": 1.17, "emission_width_at_300_K_eV": 0.55}}, "ground_state": {"method": "r²SCAN", "program": "our DFT code", "energy_above_hull_meV_per_atom": 0, "magnetic_order": "none"}, "notes_on_the_results": {"notes": ["VASP then relaxed the perfect cell and four of the defect's structures in DD-RSH-CAM, on the same lattice. The perfect cell's atoms hardly moved. The valence-band top is the perfect cell's highest level, moved by r²SCAN's step from its k-point to the true top, and the gap of 3.6 eV is DD-RSH-CAM's by our DFT code. DD-RSH-CAM's share of exact exchange falls from 100% at short range to 18% at long range, which is the inverse of the crystal's electronic permittivity, and is half way between at 0.3 Å.", "The study in r²SCAN has these doubts. At a charge of 0 the second hole comes out 1.12 eV less deep than the first, but from plain r²SCAN, which tends to spread such carriers. So that charge may well lie lower, and its energy and levels aren't settled. The hybrid started only from its structures, so a level beside a charge of 0 isn't settled here either.", "With r²SCAN, VASP also relaxed the states that are stable or nearly so in a larger supercell, of 140 atoms whose images lie 12.2 Å apart, and corrected them likewise. That changed their energies by +0.22 eV at 0, +0.19 eV at −1 and −0.09 eV at −2. DD-RSH-CAM wasn't run in that cell, and its energies at those charges are given the same changes. A still larger cell might move a level by up to as much again, either way.", "As the Fermi level rises through the gap, the defect's charge seems to go from 0 to −1, then −2. (0/−1) isn't settled, and came out 1.19 eV above the valence-band top and 2.45 eV below the conduction-band bottom. (−1/−2) lies 1.69 eV above the valence-band top and 1.94 eV below the conduction-band bottom. No positive state was found to be stable in the gap.", "Counting from the valence-band top, the study from r²SCAN's energies, in HSE06's gap of 3.2 eV, has (0/−1) unsettled at 0.19 eV; (−1/−2) at 1.32 eV. That puts (−1/−2) 1.88 eV below HSE06's conduction-band bottom. That study's energy at a charge of −1 isn't plain r²SCAN's, whose self-interaction tends to spread a carrier. The trapped hole's energy is taken from its orbital, as calculated in the same structure without that carrier. Not all of that study's levels are settled.", "At a charge of −2, it has 4 N at 2.00 to 2.03 Å, where Ga had 4 N at 1.95 Å. At a charge of −1, with one unpaired electron and 67% of the atoms' spin on one N, it has 4 N at 1.96 to 2.33 Å, where Ga had 4 N at 1.95 Å. At a charge of 0, with two unpaired electrons and 69% of the atoms' spin on two N, it has 4 N at 1.92 to 2.25 Å, where Ga had 4 N at 1.95 Å.", "The defect's own relaxation in DD-RSH-CAM gained 0.28 eV at 0, 0.03 eV at −1 and 0.01 eV at −2. With self-interaction taken out, the study in r²SCAN traps a hole 1.32 eV from the valence-band top, at a charge of −1. Methods can differ by half an eV or more on such a carrier, even on one structure.", "At a charge of −1 the defect can capture an electron from the conduction-band bottom, which frees 1.94 eV. The atoms then move, by 1.8 amu^½ Å in mass-weighted distance, and give 0.76 eV to phonons, so the emission peaks at 1.17 eV. Of that relaxation, 0.15 eV is the correction for the cell's size, mostly for the ions' polarisation beyond it. The motion and its forces are only those within the cell. By the forces that set off that motion, the phonons' mean energy is 56 meV, and so the Huang–Rhys factor is 14. That makes the band 0.49 eV wide at half its height in the cold, and 0.55 eV at 300 K. The two states' parabolas cross 0.45 eV up, which is the classical barrier to capture without light. Any error in DD-RSH-CAM's gap passes into these energies. Stiff modes rule the phonons' mean energy, so the Huang–Rhys factor is a lower bound. This hybrid's light wasn't checked against measurement.", "No run was made at a positive charge, since the search stops where PBEsol shows no level of the defect's own for more holes, so such a state isn't ruled out.", "This defect has no settled list of stable charges in HSE06 or DD-RSH-CAM, so the functionals aren't compared on those, or on whether it has donor or acceptor levels. The one level that can be compared is (−1/−2): r²SCAN, HSE06 and DD-RSH-CAM put it 41%, 36% and 47% of the way up their gaps, and differ by 11% of the gap. Levels that aren't settled in r²SCAN, HSE06 or DD-RSH-CAM are left out of this comparison, and the functionals may differ more on those. These results aren't independent: each hybrid starts from r²SCAN's structures and spins and tries no other charge, and r²SCAN takes HSE06's band edges.", "Across a series of dopants on Ga's site in this crystal, r²SCAN, HSE06 and DD-RSH-CAM mostly agree on the trend of the levels that all three give as values. Among 13 dopants, 24 pairs of those levels have the same charges and lie at least 5% of the gap apart in some functional, and all three put 23 of these pairs in the same order. That leaves out any level that one of them doesn't settle, on which they may agree less. On whether a dopant can turn positive, negative, both or neither anywhere in the gap, they agree for 11 of the 13 whose stable charges all three give."]}, "run_times": {"this_property": ["Our DFT code, r²SCAN DFPT permittivity and Born charges with their ground state (4 atoms, 486 k-points, further k-points of its own for the field's response): 12 s on 4 vCPUs (Intel Xeon).", "Our DFT code, RPA@r²SCAN dielectric matrix at one q-point with its ground state (4 atoms, 18 k-points, 408 empty bands, 150 eV screening cutoff): 4 s on 4 vCPUs (AMD EPYC).", "Our DFT code, DD-RSH-CAM single point (4 atoms, 245 k-points): 9 s on 16 vCPUs (AMD EPYC).", "Our DFT code, r²SCAN single point (4 atoms, 245 k-points): 5 s on 4 vCPUs (AMD EPYC).", "Our DFT code, HSE06 single point (4 atoms, 245 k-points): 9 s on 16 vCPUs (AMD EPYC).", "Our DFT code, r²SCAN single point with band energies (4 atoms, 486 k-points, bands at 4 k-points): 3 s on 4 vCPUs (AMD EPYC).", "Our DFT code, r²SCAN DFPT Γ-point phonons, permittivity and Born charges with their ground state (4 atoms, 486 k-points, further k-points of its own for the field's response): 17 s on 4 vCPUs (AMD EPYC).", "pydefect, finite-size charge corrections, 18 runs: 2 to 4 s each on 4 vCPUs (AMD EPYC), summing to 47 s.", "Its runs, timed or not, include those on the perfect crystal, and the semilocal search for the defect's structures."]}}